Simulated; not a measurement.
{"formula": "Ca3NpN4", "space_group": "I4/mmm", "property": "magnetic ground state among collinear orders", "method": {"name": "r²SCAN", "program": "dft", "known_error": "On compounds of Ce, Yb and the actinides in our tests, it told rightly whether a magnet has a net moment or is an antiferromagnet in 29 of 41, and gave moments to 30 of 43 that have no magnetic order."}, "notes": ["The moments are spins alone, and a site's is that within a sphere whose radius is about 0.4 of its atom's shortest bond.", "A label such as N2 counts that element's sites, in the structure's order.", "The values with spin–orbit coupling rest on a further run, with no atom moved and the spins started along c. All the others leave it out. A small change in an actinide's spin doesn't show that the coupling matters little.", "A partly filled 5f shell has several states in r²SCAN, and a calculation can end in one that is up to 0.1 eV per atom above the lowest, with another gap and another ranking of the magnetic orders. An order of the 5f electrons can distort a crystal far more here than it really does: in our tests it strained a cubic one by 3.5%.", "The moments on neptunium are the spins alone, without the orbital moment, which opposes the spin and is usually as large or larger. The real moments on neptunium, and their order, may be quite different, or they may vanish.", "The fillings of the 5f orbitals in these states weren't compared, so some of the difference between them may not be a coupling of the spins.", "r²SCAN puts the filled 5f levels of neptunium too high and the empty ones too low, so the real gap may be much wider than r²SCAN's.", "With spin–orbit coupling a gap in r²SCAN is usually too narrow, so it needn't be nearer the real one than the gap without."], "caution": "Some of these results are doubtful; see the notes after them.", "structure": {"cell": {"a": 4.859, "c": 9.856}, "sites": [["Ca", "2a", 0, 0, 0], ["Ca", "4d", 0, 0.5, 0.25], ["Np", "2b", 0, 0, 0.5], ["N", "4c", 0, 0.5, 0], ["N", "4e", 0, 0, 0.3]], "relaxed_in": "r²SCAN", "starting_structure": "a calculated one, made by putting other elements into a structure from the Materials Project or the Crystallography Open Database and relaxing it with the learned potential PET-OMat"}, "values": {"magnetic_order": "antiferromagnetic", "kind_of_order_is_decided_in_this_method": true, "net_moment_μB_per_formula_unit": 0.0, "site_moments_μB": {"Np": [1.04, -1.04], "N2": [0.06, -0.06]}, "with_spin_orbit": {"sizes_of_spin_moments_μB": {"Np": 0.98}}, "without_it_on_the_same_k_points": {"sizes_of_spin_moments_μB": {"Np": 1.04}}, "list_of_orders": [{"order": "the ground state's order (spins opposed in all of the Np–Np pairs at 4.86 Å and half at 6.01 Å)", "energy_meV_per_magnetic_atom": -22}, {"order": "spins opposed in half of the Np–Np pairs at 4.86 Å and half at 6.01 Å", "energy_meV_per_magnetic_atom": -11.2}, {"order": "parallel spins", "energy_meV_per_magnetic_atom": 0}, {"order": "spins opposed in none of the Np–Np pairs at 4.86 Å and all at 6.01 Å", "energy_meV_per_magnetic_atom": 1.8}]}, "ground_state": {"method": "r²SCAN", "program": "dft", "energy_above_hull_meV_per_atom": 0}, "notes_on_the_results": {"notes": ["By their coarse meshes of k-points, the list's energies can be several meV off.", "The crystal's relaxation began in space group Fmm2 with 8 atoms in the primitive cell, and ended within 0.03 Å of the higher symmetry of space group I4/mmm.", "Spins are opposed in all of the Np–Np pairs at 4.86 Å and in half at 6.01 Å. The spins form alternating (1 −1 0) layers, 3.4 Å apart. The pairs that N bridges at over 140° are Np–N–Np at 4.86 Å (180°), all opposed.", "This is the lowest state found from five collinear starts. The list's distances and energies, per Np, are from rougher runs with fewer k-points, on the structure relaxed from parallel spins. With the two compared states relaxed and with the full k-points, this state lies 23 meV per Np below parallel spins. The list leaves out the state without moments, which lies at +598."]}}